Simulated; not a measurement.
{"series": "SiIN(C(CH3)(NCH3))(CH3)* → Me-amd* + SiI* (Me-amd is N,N'-dimethylacetamidinate, C4H9N2), on the clean faces of conductors", "what_changes": "the face", "about": "These values are gathered from the members' own records, and the series may have further members that aren't given here. A pair of members is compared in the methods that have both. The methods disagree on it if two put it in opposite orders, each by more than any stated margin, and it's otherwise too close to tell if one is within that margin. Signs are counted likewise. A percentage is null where the mean size is within the margin. Agreement between methods doesn't show that they're right.", "quantities": [{"quantity": "the reaction's energy, in eV", "methods_and_checks": ["Plane-wave PAW DFT. rev-vdW-DF2 made the structures and vibrations, from starts that learned potentials proposed, and r²SCAN+rVV10, optB88-vdW and RPBE are single points on those structures. optB88-vdW is close kin to rev-vdW-DF2, so their agreement shows little, and RPBE has no dispersion, so it binds large fragments too weakly. A star marks what is adsorbed. Each fragment is alone in its cell on a clean face, where a film that grows is crowded and rough. Energies are electronic, with no zero-point energy unless they say so. Against 9 binding energies of H, O and small molecules on Ru, Rh and Ir, derived from measurements, the mean absolute error was 0.33 eV (29% of the mean size) in rev-vdW-DF2, 0.49 (43%) in r²SCAN+rVV10, 0.33 (29%) in optB88-vdW and 0.29 (25%) in RPBE. In rev-vdW-DF2, all of them were too strong. RPBE's error is mostly that of NH₃ and two alkanes, which it binds too weakly or not at all. In rev-vdW-DF2, 7 differences between them of over 0.2 eV (0.61 on average) were 25% off, and 100% had the right sign. So rev-vdW-DF2 missed our pass mark (0.2 eV and 25%, with differences under 50% off and 85% right in sign). Trends between faces are barely tested. No measured case had a halogen, a precursor or a large ligand, or was on Mo or a compound."], "members": [{"member": "CoSi(100)", "rev-vdW-DF2": -0.5, "r²SCAN+rVV10": -0.46, "optB88-vdW": -0.51, "RPBE": -0.53}, {"member": "CoSi₂(110)", "rev-vdW-DF2": -0.59, "r²SCAN+rVV10": -0.77, "optB88-vdW": -0.41, "RPBE": -1.01}, {"member": "CoSi₂(111)", "rev-vdW-DF2": 0.2, "r²SCAN+rVV10": -0.06, "optB88-vdW": 0.38, "RPBE": -0.03}, {"member": "CsCl-type RuSi(110)", "rev-vdW-DF2": 0.28, "r²SCAN+rVV10": 0.24, "RPBE": 0.32}, {"member": "IrSi(011)", "rev-vdW-DF2": 0.41, "r²SCAN+rVV10": 0.52, "optB88-vdW": 0.43, "RPBE": 0.3}, {"member": "MnP-type RhSi(011)", "rev-vdW-DF2": 0.42, "r²SCAN+rVV10": 0.5, "optB88-vdW": 0.39, "RPBE": -0.01}, {"member": "NiSi(010)", "rev-vdW-DF2": -0.56, "r²SCAN+rVV10": -0.61, "RPBE": -0.9}, {"member": "NiSi(111)", "rev-vdW-DF2": -0.85, "r²SCAN+rVV10": -1.02, "optB88-vdW": -0.82, "RPBE": -0.88}, {"member": "NiSi₂(111)", "rev-vdW-DF2": 0.01, "r²SCAN+rVV10": 0.08, "optB88-vdW": 0.0, "RPBE": -0.15}, {"member": "ScSi(010)", "rev-vdW-DF2": -1.34, "r²SCAN+rVV10": -1.47, "optB88-vdW": -1.35, "RPBE": -1.79}, {"member": "δ-Ni₂Si(100)", "note": "SiI* is 0.16 eV higher in rev-vdW-DF2 in the lowest pose found with no bond past the usual limit.", "rev-vdW-DF2": 0.15, "r²SCAN+rVV10": 0.13, "optB88-vdW": 0.21, "RPBE": 0.13}]}, {"quantity": "the barrier, as the rise from the reactants to the highest of them, the top and the products, in eV"}]}